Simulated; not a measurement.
{"formula": "Hf2Pt9Al", "space_group": "P4/mmm", "property": "orbital make-up of the electronic states", "method": {"name": "r²SCAN, with Löwdin's projections of the states", "program": "our DFT code", "known_error": "In our tests on 61 crystals, our DFT code and VASP agreed within 0.05 eV on a centre and 1 point on a share nine times in ten, but another choice of orbitals often changes a share by 10 to 60% of itself, and typically moves a centre by 0.1 eV, or by 0.3 for an early metal's d and 0.7 for a metal's p."}, "notes": ["Our DFT code projects the states on free atoms' orbitals, made orthogonal by Löwdin's method, and our own script averages over energy, so counts and shares are approximate.", "A shell's centre is the mean energy of the middle 80% of its filled states, over all its element's atoms, and its marks are the means around their 10% and 90% points. Its count includes its share of the bonds, so a formally empty shell has one too.", "Energies are from the Fermi level, and states are counted down to −12 eV, or −17 for Hf 5d and Al 3p. A shell may have gaps between its marks, so its centre is a mean and needn't be a level. Weight in a distant band can pull a mark far out, and the centre too.", "Densities of states are of both spins, and are converged to about 5%, except beside narrow peaks and in dips. Those at the Fermi level are averaged over about 0.1 eV, so beside a steep edge they take in its tail.", "The rest of the states lies in shells that aren't named, such as most elements' outer s, or in no orbital, as between the atoms. Most metals' empty p shells aren't projected on, so their neighbours' counts and shares take in part of that weight.", "These states are calculated without spin–orbit coupling, which would split Hf 5d and Pt 5d."], "values": {"filled_shells": {"Hf 5d": {"electrons_per_atom": 2.9, "centre_eV": -3.99, "lower_mark_eV": -6.6, "upper_mark_eV": -1.2}, "Pt 5d": {"electrons_per_atom": 9.0, "centre_eV": -3.71, "lower_mark_eV": -6.1, "upper_mark_eV": -1.3}, "Al 3p": {"electrons_per_atom": 2.1, "centre_eV": -5.05, "lower_mark_eV": -7.9, "upper_mark_eV": -1.6}}, "states_at_the_fermi_level_per_eV_per_atom": 0.33, "mean_states_per_eV_per_atom_in_ranges_from_the_fermi_level": {"−1.5 to 0 eV": 0.68, "−0.3 to 0 eV": 0.48, "0 to 0.3 eV": 0.25, "0 to 1.5 eV": 0.25}, "shares_at_the_fermi_level_percent": {"Pt 5d": 89, "Hf 5d": 3, "Al 3p": 2, "the rest": 6}, "states_at_the_fermi_level_per_eV_per_atom_of_its_element": {"Hf 5d": 0.062, "Pt 5d": 0.39, "Al 3p": 0.061}}, "structure": {"cell": {"a": 3.976, "c": 11.87}, "sites": [["Hf", "2g", 0, 0, 0.3285], ["Pt", "1c", 0.5, 0.5, 0], ["Pt", "2e", 0, 0.5, 0.5], ["Pt", "2h", 0.5, 0.5, 0.3309], ["Pt", "4i", 0, 0.5, 0.1619], ["Al", "1a", 0, 0, 0]], "relaxed_in": "r²SCAN", "starting_structure": "a calculated one from the Alexandria database"}, "ground_state": {"method": "r²SCAN", "program": "our DFT code", "energy_above_hull_meV_per_atom": 0, "magnetic_order": "none"}, "notes_on_the_results": {"notes": ["Within 1.5 eV of the Fermi level the density of states, per eV and atom and averaged over about 0.1 eV, is highest (1.30) at the upper end of that range. Within 1.5 eV of the Fermi level it is lowest (0.069) at +0.60 eV."]}, "run_times": {"this_property": ["Our DFT code, r²SCAN single point with density of states (12 atoms, 243 k-points, 1,734-point k-mesh for the density of states): 27 s on 16 vCPUs (AMD EPYC)."]}}